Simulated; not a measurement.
{"formula": "(NH4)2SnCl6", "space_group": "Fm-3m", "property": "relaxed structure and formation energy", "method": {"name": "r²SCAN+rVV10", "program": "dft", "known_error": "On molecular and organic crystals with hydrogen in our tests, none with a Hubbard U, it put 14 formation energies 0.1 eV per atom below their measured enthalpies, and made volumes 5% too small, on average. Its competing phases and elements may have used any of our builds. Put on one zero, their energies agreed within 0.13 meV per atom in nine of ten, but about one magnetic run in fifty ended in another state."}, "notes": ["A learned potential took the relaxation's first steps, and DFT finished it. No distortion of lower symmetry was looked for, except any that an order of spins or orbitals brings, so the crystal may be unstable against one.", "The values with spin–orbit coupling rest on a further run, with no atom moved. All the others leave it out.", "The hull is built from a list of measured and predicted phases of these elements, in the same method. Most of those were relaxed by a learned potential and then loosely by DFT, which in a few left the potential's cell as it was.", "The formation energy leaves out zero-point energy, which matters with so much hydrogen, and in our tests those of compounds rich in N–H bonds lay 0.06 to 0.19 eV per atom below their measured enthalpies.", "The cohesive energy is relative to free atoms, and not to free molecules.", "The relaxed crystal is itself among the listed phases, one from the Materials Project.", "In a crystal of molecules, the gap in r²SCAN+rVV10 was typically 35 to 45% narrower than by G₀W₀ in our tests."], "structure": {"cell": {"a": 10.051}, "sites": [["N", "8c", 0.25, 0.25, 0.25], ["H", "32f", 0.1912, 0.1912, 0.1912], ["Sn", "4a", 0, 0, 0], ["Cl", "24e", 0.2428, 0, 0]], "relaxed_in": "r²SCAN+rVV10", "before_relaxation": {"source": "a calculated one from the Materials Project", "space_group": "Fm-3m", "cell": {"a": 10.137}, "sites": [["N", "8c", 0.25, 0.25, 0.25], ["H", "32f", 0.1917, 0.1917, 0.1917], ["Sn", "4a", 0, 0, 0], ["Cl", "24e", 0.2407, 0, 0]]}}, "values": {"formation_energy_eV_per_atom": -0.884, "energy_above_hull_meV_per_atom": 15, "cohesive_energy_eV_per_atom": 3.21, "band_gap_eV": 3.0, "gap_is_direct": true, "least_direct_gap_eV": 3.0, "density_g_per_cm3": 2.4, "volume_Å3_per_atom": 14.93, "magnetic_order": "none", "formation_energy_with_spin_orbit_eV_per_atom": -0.883, "band_gap_with_spin_orbit_eV": 2.98, "least_direct_gap_with_spin_orbit_eV": 2.98, "dimensions_of_bonding": 0, "is_polar": false, "nearest_neighbours_Å": {"N–H": 1.02, "Sn–Cl": 2.44}, "neighbours": {"N": "4 H at 1.02 Å", "H": "1 N at 1.02 Å, facing 3 Cl at 2.77 Å (N–H···Cl 134°)", "Sn": "6 Cl at 2.44 Å [SnCl₆ octahedron]", "Cl": "1 Sn at 2.44 Å"}, "lowest_mixture_of_other_formulas": [{"formula": "NH4Cl", "space_group": "P-43m", "share_of_atoms": 0.706, "formation_energy_eV_per_atom": -0.706, "structure_is_from": "the Materials Project"}, {"formula": "SnCl4", "space_group": "P2_1/c", "share_of_atoms": 0.294, "formation_energy_eV_per_atom": -1.183, "structure_is_from": "the Materials Project"}], "energy_above_that_mixture_meV_per_atom": -38}, "measured": ["Measured: density 2.4 g/cm³ (cubic, single crystal, 292 K).", "Measured: formation enthalpy -295.6 kcal/mol (298 K).", "Measured: formation enthalpy -1234 kJ/mol (cubic).", "Measured: volume 14.99 Å³/atom (diffraction)."], "notes_on_the_results": {"notes": ["The strongest bonds, judged by their lengths, form separate SnCl₆ and NH₄ groups, and the shortest contact between those is H–Cl at 2.77 Å. Between atoms other than H it is N–Cl at 3.55 Å.", "The formation energy is relative to N₂ molecules, H₂ molecules, grey Sn and Cl₂ molecules.", "The crystal lies 15 meV per atom above another structure of this formula, a measured one (COD 9013381) in space group Fm-3m too but with its atoms arranged differently. That structure has a formation energy of −0.899 eV per atom and 14.4 Å³ per atom, and is listed with 17 atoms in its primitive cell. On its own mesh of k-points, that structure's gap is 2.8 eV in r²SCAN+rVV10.", "No moments survive from a start with parallel spins.", "The band gap is direct, at Γ."]}, "run_times": {"relaxation_and_ground_state": ["The learned potential PET-MAD, first guess at the structure, which DFT may not use (17 atoms): 16 s on 4 vCPUs (AMD EPYC).", "r²SCAN+rVV10 single point, 2 runs (17 atoms): 6 s (3×3×3 k-mesh) and 9 s (4×4×4 k-mesh, spin-polarised) on 4 vCPUs (Intel Xeon).", "r²SCAN+rVV10 relaxation (17 atoms, 4×4×4 k-mesh, 6 steps): 14 s on 4 vCPUs (Intel Xeon).", "r²SCAN+rVV10 relaxation (17 atoms, 6×6×6 k-mesh, 2 steps): 9 s on 16 vCPUs (Intel Xeon).", "r²SCAN+rVV10 single point with band energies, 2 runs (17 atoms, 4×4×4 k-mesh): 7 s (bands at 2 k-points) and 10 s (bands at 20 k-points) on 4 vCPUs (Intel Xeon).", "r²SCAN+rVV10+SOC single point with band energies (17 atoms, 3×3×3 k-mesh, bands at 7 k-points): 10 s on 16 vCPUs (Intel Xeon).", "Together these used 9.2 vCPU-minutes."]}}